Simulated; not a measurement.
{"material": "AlN with Zn on 8.33% of the cation sites and O on 8.33% of the anion sites, stress-free", "series": ["AlN with 4 X on cation sites and 4 O on anion sites, in a cell of 48 formula units, stress-free: the element X changes", "AlN with n Zn on cation sites and n O on anion sites, in a cell of 48 formula units, stress-free: the number n changes", "Wurtzites with 4 Zn on cation sites and 4 O on anion sites, in a cell of 48 formula units, stress-free: the host changes"], "method": "Plane-wave PAW DFT in our DFT code, with static nuclei, in a neutral periodic cell of 48 formula units, Al44Zn4N44O4. Structures were searched with the learned potential PET-MAD, which also proposed the steps, and relaxed on r²SCAN+rVV10's forces at the k-point (¼, ¼, ¼). Values in r²SCAN, PBEsol and LDA are each relaxed again in that functional, on its own lattice, and HSE06's are single points on the r²SCAN+rVV10 structures. Energies, gaps and charges are taken on four k-points that include Γ, after a search for lower electronic states, which also tries spin in the main method, and in the others if the gap is narrow. A gap is between the last filled and the first empty level there, a defect's included. The smooth cutoff is centred at 570 eV, or 510 eV in HSE06. The cell's size and c/a are free, and it keeps its hexagonal or cubic shape. The cations are in one fixed quasi-random arrangement. Coordinations are Hoppe's effective ones, with their weighted bond lengths. PET-MAD tried each compensating vacancy or guest anion on each site in turn, separately in each stress-free phase. The layered structure is the wurtzite's own cell, relaxed with each column's mean buckling held at zero, so it needn't be a minimum. Rock salt and zinc blende have a quasi-random arrangement of their own. Two cells' levels are lined up by the mean electrostatic potential at their N atoms. There is no vibrational, surface or interface energy.", "known_errors": ["The checks against measurements give mean differences, for r²SCAN+rVV10 unless another method is named. Our marks were set beforehand. A value's is in brackets, and changes between compositions or stresses have to be within 50% of their size, with 80% going the right way.", "The lattice constant a, against AlScN and GaScN films: 0.8% off on 13 values (mark 1%); the changes are 31% off; 9 of 9 go the right way. This met our marks.", "The ratio c/a, against AlScN, AlBN, GaScN and ZnMgO films: 0.9% off on 20 values (mark 1.5%); the changes are 33% off; 12 of 12 go the right way. This met our marks.", "The HSE06 gap, against AlScN, AlBN, AlYN and ZnMgO films: 12% off on 13 values (mark 10%); the changes are 39% off; 7 of 8 go the right way. This missed our marks.", "The dopant's share past which rock salt is lower than wurtzite, against where it first appears in films: 33% off on 4 values (mark 25%). This missed our marks. It's 49% against 35 to 40% in AlScN, 37% against 58% in ZnMgO, and 19% against 30% in AlCrN.", "Other dopants weren't checked, nor the effects of vacancies or strain.", "VASP's r²SCAN+rVV10 differs by 1% on 7 energies (of 339 meV per formula unit on average).", "In undoped crystals, on 33 energies (of 350 meV per formula unit on average), the differences from the RPA are 3% for r²SCAN+rVV10, 5% for r²SCAN, 9% for PBEsol, 6% for LDA and 4% for HSE06.", "A doped cell's stress-free phases are searched twice, the second time harder. So a lower form may remain.", "Another quasi-random arrangement of the dopants changed 36 energies between phases by 5% on average, and 27 meV per formula unit at most."], "energy_over_the_wurtzite_phase_meV_per_formula_unit": {"layered hexagonal (held flat)": {"r²SCAN+rVV10": 224.5, "r²SCAN": 234.4, "PBEsol": 193.9, "LDA": 191.8, "HSE06": 222.9, "methods_agree_on_the_sign": "yes"}, "rock salt": {"r²SCAN+rVV10": 326.0, "r²SCAN": 368.2, "PBEsol": 243.2, "LDA": 229.7, "HSE06": 323.5, "methods_agree_on_the_sign": "yes"}, "zinc blende": {"r²SCAN+rVV10": 36.0, "r²SCAN": 36.4, "PBEsol": 33.0, "LDA": 33.1, "HSE06": 40.7, "methods_agree_on_the_sign": "yes"}}, "lowest_of_these": {"r²SCAN+rVV10": "wurtzite", "r²SCAN": "wurtzite", "PBEsol": "wurtzite", "LDA": "wurtzite", "HSE06": "wurtzite"}, "changes": {"from": "AlN, stress-free", "the layered hexagonal (held flat) phase's energy over the wurtzite phase's, in meV per formula unit": {"r²SCAN+rVV10": 7.1, "r²SCAN": 7.0, "PBEsol": 9.2, "LDA": 10.6, "HSE06": 7.0, "methods_agree_on_the_sign": "yes"}, "the rock salt phase's energy over the wurtzite phase's, in meV per formula unit": {"r²SCAN+rVV10": 25.1, "r²SCAN": 26.0, "PBEsol": 34.5, "LDA": 35.7, "HSE06": 33.1, "methods_agree_on_the_sign": "yes"}, "the zinc blende phase's energy over the wurtzite phase's, in meV per formula unit": {"r²SCAN+rVV10": -11.9, "r²SCAN": -11.9, "PBEsol": -11.5, "LDA": -12.0, "HSE06": -11.6, "methods_agree_on_the_sign": "yes"}, "the wurtzite phase's gap, in eV": {"r²SCAN+rVV10": -0.85, "r²SCAN": -0.85, "PBEsol": -0.73, "LDA": -0.8, "HSE06": -0.75, "methods_agree_on_the_sign": "yes"}, "the wurtzite phase's last filled and first empty levels, in eV": {"HSE06": [0.2, -0.55]}}, "phases": {"wurtzite": {"search": "PET-MAD relaxed 251 starts, of which 251 kept this phase, and r²SCAN+rVV10 refined 18.", "r²SCAN+rVV10": {"a_A": 3.112, "c_A": 4.991, "c_over_a": 1.604, "mean_u": 0.3808, "least_and_most_buckling_of_a_column_A": [0.52, 0.62], "volume_per_cation_site_A3": 20.94, "by_element": {"Al": {"coordination": 4.0, "bond_A": 1.883, "bader_charge_e": 2.5}, "Zn": {"coordination": 3.7, "bond_A": 2.003, "bader_charge_e": 1.12}, "N": {"coordination": 4.0, "bond_A": 1.888, "bader_charge_e": -2.45}, "O": {"coordination": 3.4, "bond_A": 1.901, "bader_charge_e": -1.7}}}, "r²SCAN": {"a_A": 3.117, "c_A": 4.998}, "PBEsol": {"a_A": 3.121, "c_A": 5.002}, "LDA": {"a_A": 3.096, "c_A": 4.962}, "gap_eV": {"r²SCAN+rVV10": 4.04, "r²SCAN": 4.05, "PBEsol": 3.38, "LDA": 3.62, "HSE06": 4.88}, "lowest_sites_found": [{"what": "O", "bonded_sites": ["Al", "Al", "Al", "Zn"], "nearest_dopant_A": 1.9}, {"what": "O", "bonded_sites": ["Al", "Al", "Al", "Zn"], "nearest_dopant_A": 1.9}, {"what": "O", "bonded_sites": ["Al", "Al", "Zn", "Zn"], "nearest_dopant_A": 1.9}, {"what": "O", "bonded_sites": ["Al", "Al", "Al", "Zn"], "nearest_dopant_A": 1.9}]}, "layered hexagonal (held flat)": {"r²SCAN+rVV10": {"a_A": 3.297, "c_A": 4.176, "c_over_a": 1.267, "mean_u": 0.5, "least_and_most_buckling_of_a_column_A": [0.0, 0.0], "volume_per_cation_site_A3": 19.66, "by_element": {"Al": {"coordination": 4.6, "bond_A": 1.938, "bader_charge_e": 2.53}, "Zn": {"coordination": 4.7, "bond_A": 2.062, "bader_charge_e": 1.19}, "N": {"coordination": 4.6, "bond_A": 1.944, "bader_charge_e": -2.48}, "O": {"coordination": 3.9, "bond_A": 1.961, "bader_charge_e": -1.72}}}, "r²SCAN": {"a_A": 3.3, "c_A": 4.184}, "PBEsol": {"a_A": 3.308, "c_A": 4.183}, "LDA": {"a_A": 3.282, "c_A": 4.142}, "gap_eV": {"r²SCAN+rVV10": 3.56, "r²SCAN": 3.58, "PBEsol": 2.92, "LDA": 3.18, "HSE06": 4.34}, "last_filled_and_first_empty_levels'_shifts_from_the_wurtzite_phase_eV": {"HSE06": [0.87, 0.34]}}, "rock salt": {"search": "PET-MAD relaxed 251 starts, of which 251 kept this phase, and r²SCAN+rVV10 refined 18.", "r²SCAN+rVV10": {"a_A": 4.056, "volume_per_cation_site_A3": 16.69, "by_element": {"Al": {"coordination": 6.0, "bond_A": 2.018, "bader_charge_e": 2.55}, "Zn": {"coordination": 5.8, "bond_A": 2.106, "bader_charge_e": 1.23}, "N": {"coordination": 6.0, "bond_A": 2.022, "bader_charge_e": -2.5}, "O": {"coordination": 5.4, "bond_A": 2.046, "bader_charge_e": -1.73}}}, "r²SCAN": {"a_A": 4.061}, "PBEsol": {"a_A": 4.067}, "LDA": {"a_A": 4.032}, "gap_eV": {"r²SCAN+rVV10": 4.9, "r²SCAN": 4.89, "PBEsol": 4.04, "LDA": 4.19, "HSE06": 5.68}, "last_filled_and_first_empty_levels'_shifts_from_the_wurtzite_phase_eV": {"HSE06": [0.68, 1.49]}, "lowest_sites_found": [{"what": "O", "bonded_sites": ["Al", "Al", "Al", "Al", "Zn", "Zn"], "nearest_dopant_A": 2.0}, {"what": "O", "bonded_sites": ["Al", "Al", "Al", "Al", "Zn", "Zn"], "nearest_dopant_A": 2.0}, {"what": "O", "bonded_sites": ["Al", "Al", "Al", "Al", "Zn", "Zn"], "nearest_dopant_A": 2.0}, {"what": "O", "bonded_sites": ["Al", "Al", "Al", "Al", "Al", "Zn"], "nearest_dopant_A": 2.0}]}, "zinc blende": {"search": "PET-MAD relaxed 251 starts, of which 251 kept this phase, and r²SCAN+rVV10 refined 18.", "r²SCAN+rVV10": {"a_A": 4.377, "volume_per_cation_site_A3": 20.97, "by_element": {"Al": {"coordination": 4.0, "bond_A": 1.884, "bader_charge_e": 2.5}, "Zn": {"coordination": 3.8, "bond_A": 2.001, "bader_charge_e": 1.11}, "O": {"coordination": 3.5, "bond_A": 1.904, "bader_charge_e": -1.66}, "N": {"coordination": 4.0, "bond_A": 1.889, "bader_charge_e": -2.45}}}, "r²SCAN": {"a_A": 4.383}, "PBEsol": {"a_A": 4.388}, "LDA": {"a_A": 4.352}, "gap_eV": {"r²SCAN+rVV10": 3.71, "r²SCAN": 3.75, "PBEsol": 3.06, "LDA": 3.1, "HSE06": 4.41}, "last_filled_and_first_empty_levels'_shifts_from_the_wurtzite_phase_eV": {"HSE06": [-0.09, -0.55]}, "lowest_sites_found": [{"what": "O", "bonded_sites": ["Al", "Al", "Al", "Zn"], "nearest_dopant_A": 1.9}, {"what": "O", "bonded_sites": ["Al", "Al", "Zn", "Zn"], "nearest_dopant_A": 1.9}, {"what": "O", "bonded_sites": ["Al", "Al", "Zn", "Zn"], "nearest_dopant_A": 1.9}, {"what": "O", "bonded_sites": ["Al", "Al", "Al", "Zn"], "nearest_dopant_A": 1.9}]}}, "r²SCAN+rVV10_structure_of_the_wurtzite_phase": {"cell_A": [[9.337, 0.0, 0.0], [0.0, 10.782, 0.0], [0.0, 0.0, 9.982]], "fractional_positions": {"Al": "0.9994 0.0002 0.9993; 0.1664 0.2497 0.0000; 0.9996 0.1661 0.2494; 0.1649 0.4163 0.2456; 0.9986 0.9991 0.4989; 0.1656 0.2473 0.4996; 0.0001 0.1671 0.7487; 0.1648 0.4164 0.7536; 0.9995 0.5006 0.9998; 0.1658 0.7493 0.0002; 0.0003 0.6679 0.2498; 0.1651 0.9157 0.2490; 0.9950 0.5007 0.5004; 0.1654 0.7519 0.5001; 0.0001 0.6664 0.7495; 0.1657 0.9165 0.7515; 0.3327 0.9996 0.9989; 0.4998 0.2491 0.0006; 0.3328 0.1670 0.2493; 0.4990 0.4124 0.2485; 0.5005 0.2494 0.4997; 0.3343 0.1656 0.7507; 0.3335 0.5007 0.0032; 0.4996 0.7494 0.0003; 0.3322 0.6694 0.2513; 0.4992 0.9159 0.2438; 0.5016 0.7476 0.5016; 0.3312 0.6701 0.7514; 0.4987 0.9168 0.7526; 0.6670 0.9994 0.9997; 0.8328 0.2487 0.9986; 0.6663 0.1647 0.2494; 0.8356 0.4131 0.2498; 0.6704 0.9992 0.4997; 0.8313 0.2486 0.4995; 0.6650 0.1648 0.7484; 0.8337 0.4160 0.7500; 0.6668 0.4996 0.9955; 0.8345 0.7505 0.9992; 0.8354 0.9161 0.2487; 0.6690 0.5001 0.5031; 0.8344 0.7491 0.5014; 0.6683 0.6670 0.7490; 0.8340 0.9169 0.7494", "Zn": "0.3197 0.0068 0.5049; 0.5091 0.4109 0.7562; 0.3478 0.5057 0.4948; 0.6677 0.6787 0.2554", "N": "0.9998 0.0020 0.1889; 0.1651 0.2512 0.1904; 0.9990 0.1671 0.4403; 0.0001 0.0011 0.6899; 0.1677 0.2532 0.6888; 0.0003 0.1672 0.9391; 0.1669 0.4172 0.9423; 0.9982 0.4997 0.1910; 0.1660 0.7487 0.1890; 0.0008 0.6636 0.4408; 0.1553 0.9125 0.4355; 0.0024 0.4983 0.6888; 0.1655 0.7501 0.6909; 0.0002 0.6652 0.9389; 0.1651 0.9158 0.9422; 0.3328 0.0005 0.1915; 0.5009 0.2473 0.1900; 0.3321 0.1792 0.4350; 0.5136 0.4122 0.4350; 0.3325 0.9984 0.7026; 0.4990 0.2404 0.6866; 0.3323 0.1673 0.9420; 0.4990 0.4172 0.9566; 0.3324 0.5001 0.1960; 0.4903 0.7533 0.1866; 0.3332 0.6787 0.4390; 0.4986 0.7500 0.6912; 0.3327 0.6656 0.9398; 0.5008 0.9163 0.9421; 0.6668 0.9987 0.1907; 0.8326 0.2489 0.1897; 0.6665 0.1629 0.4392; 0.8339 0.4153 0.4380; 0.6657 0.9969 0.6882; 0.8327 0.2494 0.6899; 0.6665 0.1658 0.9395; 0.8339 0.4161 0.9415; 0.8439 0.7540 0.1857; 0.6676 0.6661 0.4524; 0.8325 0.9152 0.4397; 0.6765 0.5041 0.6899; 0.8356 0.7513 0.6919; 0.6671 0.6660 0.9417; 0.8331 0.9174 0.9391", "O": "0.1514 0.4111 0.4349; 0.5154 0.9097 0.4334; 0.3180 0.5072 0.6989; 0.6692 0.4849 0.1845"}}, "run_times": ["one phase's search with PET-MAD, and its r²SCAN+rVV10 relaxations in our DFT code, 6 runs (96 atoms): 864 to 2,571 s each on 8 vCPUs (AMD EPYC, Intel Xeon).", "one route's r²SCAN+rVV10 relaxations and elastic bands in our DFT code, with starts and steps from PET-MAD (96 atoms): 1,429 s on 8 vCPUs (Intel Xeon).", "r²SCAN+rVV10 single points in our DFT code, with a search for lower electronic states and Bader charges (96 atoms): 418 s on 8 vCPUs (AMD EPYC).", "the phases, bands and saddle relaxed again in r²SCAN, in our DFT code, with steps from PET-MAD (96 atoms): 291 s on 8 vCPUs (AMD EPYC).", "r²SCAN single points in our DFT code, with a search for lower electronic states (96 atoms): 67 s on 8 vCPUs (AMD EPYC).", "the phases, bands and saddle relaxed again in PBEsol, in our DFT code, with steps from PET-MAD (96 atoms): 462 s on 8 vCPUs (Intel Xeon).", "PBEsol single points in our DFT code, with a search for lower electronic states (96 atoms): 66 s on 8 vCPUs (Intel Xeon).", "the phases, bands and saddle relaxed again in LDA, in our DFT code, with steps from PET-MAD (96 atoms): 212 s on 8 vCPUs (AMD EPYC).", "LDA single points in our DFT code, with a search for lower electronic states (96 atoms): 68 s on 8 vCPUs (Intel Xeon).", "HSE06 single points in our DFT code, with a search for lower electronic states (96 atoms): 678 s on 16 vCPUs (AMD EPYC)."]}